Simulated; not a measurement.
{"formula": "NaCa2Cl5", "space_group": "Cmcm", "property": "effective masses", "method": {"name": "r²SCAN+rVV10 without spin–orbit coupling or phonons, as the bare bands' conductivity masses, averaged over each edge's carriers at 300 K", "program": "The DFT code and BoltzTraP2 26.3.1", "known_error": "In our tests against HSE06 with spin–orbit coupling, r²SCAN's mean masses were 8% off for the electrons of 12 semiconductors and 13% off for the holes of nine, which were mostly too light."}, "notes": ["A carrier's mass is the harmonic mean over directions.", "The distance to the next band is the least at one k-point, among the states within 0.1 eV of the edge.", "Values are capped at 50 mₑ. A heavier mass is only rough, and the interpolation's noise can make it far too light.", "The remaining notes are on the crystal's structure and ground state.", "The gap of a halide in r²SCAN+rVV10 is typically 25 to 35% too narrow, by our tests."], "values": {"electron_mass_mₑ": 0.48, "electron_masses_by_direction_mₑ": {"along a": 0.46, "along b": 0.48, "along c": 0.52}, "electron_density_of_states_mass_mₑ": 0.48, "effective_density_of_conduction_states_at_300_K_per_cm3": 8.3e+18, "conduction_bottom_at": "Γ", "distance_to_the_next_conduction_band_eV": 0.35, "hole_mass_mₑ": 1.9, "hole_masses_by_direction_mₑ": {"along c": 0.64, "along b": 42, "along a": "over 50"}, "hole_density_of_states_mass_mₑ": 5.6, "effective_density_of_valence_states_at_300_K_per_cm3": 3.3e+20, "valence_top_at": "Γ", "distance_to_the_next_valence_band_eV": 0.19}, "structure": {"cell": {"a": 5.367, "b": 13.18, "c": 13.382}, "sites": [["Na", "4c", 0, 0.2076, 0.25], ["Ca", "8f", 0, 0.1403, 0.5612], ["Cl", "4c", 0, 0.7739, 0.25], ["Cl", "8f", 0, 0.052, 0.1192], ["Cl", "8f", 0, 0.318, 0.0589]], "relaxed_in": "r²SCAN+rVV10", "starting_structure": "a calculated one from the Alexandria database"}, "ground_state": {"method": "r²SCAN+rVV10", "program": "dft", "energy_above_hull_meV_per_atom": 51, "magnetic_order": "none"}, "notes_on_the_results": {"notes": ["Holes, whose edge lies at Γ: 0.64 mₑ along c, 42.4 along b and 63 along a, with a harmonic mean of 1.86. Their density-of-states mass, with all bands and valleys, is 5.59 mₑ. At the edge's own wavevector, the next band lies 0.30 eV lower. Among the states within 0.1 eV of the edge, that vertical distance falls to about 0.19 eV."]}, "run_times": {"this_property": ["r²SCAN+rVV10 single point with band energies, 6 runs (16 atoms, 24 k-points): from 7 s (bands at 34 k-points) to 33 s (bands at 320 k-points) on 16 vCPUs, summing to 2.2 min.", "BoltzTraP2, band interpolation and Boltzmann transport (16 atoms, 9 bands, 722 irreducible k-points): 29 s on 4 vCPUs (Intel Xeon).", "Together these used 38 vCPU-minutes."]}}